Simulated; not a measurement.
{"formula": "NaTlCdCl4", "space_group": "P2_1/m", "property": "orbital make-up of the electronic states", "method": {"name": "r²SCAN+rVV10, with Löwdin's projections of the states", "program": "our DFT code", "known_error": "In our tests on 61 crystals, our DFT code and VASP agreed within 0.05 eV on a centre and 1 point on a share nine times in ten, but another choice of orbitals often changes a share by 10 to 60% of itself, and typically moves a centre by 0.1 eV, or by 0.3 for an early metal's d and 0.7 for a metal's p."}, "notes": ["Our DFT code projects the states on free atoms' orbitals, made orthogonal by Löwdin's method, and our own script averages over energy, so counts and shares are approximate.", "A shell's centre is the mean energy of the middle 80% of its filled states, over all its element's atoms, and its marks are the means around their 10% and 90% points. Its count includes its share of the bonds, so a formally empty shell has one too.", "In our tests against measurement (in arXiv:1505.05245 and arXiv:2007.11150), r²SCAN put the d states of Zn and Cd 1.6 to 3.2 eV too high.", "Energies are from the valence-band top, and states are counted down to −17 eV. A shell may have gaps between its marks, so its centre is a mean and needn't be a level. Weight in a distant band can pull a mark far out, and the centre too.", "The shares of the highest filled and the lowest empty state are means over any states that are degenerate with them. Those within 0.3 eV can differ, since a flatter band nearby can outweigh that state.", "These states are calculated without spin–orbit coupling, which would split Tl 6p.", "The remaining notes are on the crystal's structure and ground state.", "Without spin–orbit coupling, the gap in r²SCAN+rVV10 of a halide of Tl or Pb is typically about 10% too narrow.", "With spin–orbit coupling a gap in r²SCAN+rVV10 is usually too narrow, so it needn't be nearer the real one than the gap without."], "caution": "Some of these results are doubtful; see the notes after them.", "structure": {"cell": {"a": 6.904, "b": 6.944, "c": 8.462, "beta": 106.81}, "sites": [["Na", "2e", 0.211, 0.25, 0.0577], ["Tl", "2e", 0.2263, 0.25, 0.5467], ["Cd", "2e", 0.7544, 0.25, 0.17], ["Cl", "2e", 0.5066, 0.25, 0.8973], ["Cl", "2e", 0.5628, 0.25, 0.3725], ["Cl", "4f", -0.0131, 0.4911, 0.7816]], "relaxed_in": "r²SCAN+rVV10", "starting_structure": "a calculated one from the Alexandria database"}, "values": {"filled_shells": {"Tl 6s": {"electrons_per_atom": 2.0, "centre_eV": -2.87, "lower_mark_eV": -4.3, "upper_mark_eV": -0.3}, "Tl 6p": {"electrons_per_atom": 0.7, "centre_eV": null, "lower_mark_eV": null, "upper_mark_eV": -1.3}, "Cd 4d": {"electrons_per_atom": 10.0, "centre_eV": -6.97, "lower_mark_eV": -7.1, "upper_mark_eV": -6.3}, "Cl 3p": {"electrons_per_atom": 5.6, "centre_eV": -1.56, "lower_mark_eV": -3.2, "upper_mark_eV": -0.7}}, "shares_within_0.3_eV_of_the_valence_band_top_percent": {"Cl 3p": 70, "Tl 6s": 27, "Cd 4d": 2, "the rest": 1}, "shares_within_0.3_eV_of_the_conduction_band_bottom_percent": {"Tl 6p": 41, "Cl 3p": 15, "Tl 6s": 1, "the rest": 43}, "shares_of_the_highest_filled_state_percent": {"Cl 3p": 72, "Tl 6s": 25, "Cd 4d": 2, "the rest": 1}, "shares_of_the_lowest_empty_state_percent": {"Tl 6p": 27, "Cl 3p": 15, "the rest": 58}}, "ground_state": {"method": "r²SCAN+rVV10", "program": "our DFT code", "energy_above_hull_meV_per_atom": 103, "magnetic_order": "none"}, "notes_on_the_results": {"notes": ["Part of Tl 6p lies far down, among the s bands, which pull its lower mark down to −14.0 eV, and can pull its centre too, which comes out at −4.76 eV, so neither is given as a value.", "The rest of the states lies in shells that aren't named, such as most elements' outer s, or in no orbital, as between the atoms. At the conduction-band bottom it is so large that the named shells are a poor description. Most metals' empty p shells aren't projected on, so their neighbours' counts and shares take in part of that weight."]}, "run_times": {"this_property": ["Our DFT code, r²SCAN+rVV10 single point with density of states (14 atoms, 48 k-points, 504-point k-mesh for the density of states): 23 s on 16 vCPUs (AMD EPYC)."]}}